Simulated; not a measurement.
{"formula": "Ca2Ni12P7", "space_group": "P-6", "property": "orbital make-up of the electronic states", "method": {"name": "r²SCAN, with Löwdin's projections of the states", "program": "our DFT code", "known_error": "In our tests on 61 crystals, our DFT code and VASP agreed within 0.05 eV on a centre and 1 point on a share nine times in ten, but another choice of orbitals often changes a share by 10 to 60% of itself, and typically moves a centre by 0.1 eV, or by 0.3 for an early metal's d and 0.7 for a metal's p."}, "notes": ["Our DFT code projects the states on free atoms' orbitals, made orthogonal by Löwdin's method, and our own script averages over energy, so counts and shares are approximate.", "A shell's centre is the mean energy of the middle 80% of its filled states, over all its element's atoms, and its marks are the means around their 10% and 90% points. Its count includes its share of the bonds, so a formally empty shell has one too.", "Energies are from the Fermi level, and states are counted down to −12 eV, or −17 for P 3p. A shell may have gaps between its marks, so its centre is a mean and needn't be a level. Weight in a distant band can pull a mark far out, and the centre too.", "Densities of states are of both spins, and are converged to about 5%, except beside narrow peaks and in dips. Those at the Fermi level are averaged over about 0.1 eV, so beside a steep edge they take in its tail.", "The rest of the states lies in shells that aren't named, such as most elements' outer s, or in no orbital, as between the atoms. Most metals' empty p shells aren't projected on, so their neighbours' counts and shares take in part of that weight.", "The empty d shell of Ca is projected on for the shares, and not for the counts.", "The d shell of Ca is wide enough to take in part of the neighbours' states, so its weight at the Fermi level can be too high."], "values": {"filled_shells": {"Ni 3d": {"electrons_per_atom": 8.9, "centre_eV": -2.48, "lower_mark_eV": -4.7, "upper_mark_eV": -1.0}, "P 3p": {"electrons_per_atom": 4.0, "centre_eV": -5.24, "lower_mark_eV": -7.3, "upper_mark_eV": -1.7}}, "states_at_the_fermi_level_per_eV_per_atom": 0.7, "mean_states_per_eV_per_atom_in_ranges_from_the_fermi_level": {"−1.5 to 0 eV": 0.74, "−0.3 to 0 eV": 0.6, "0 to 0.3 eV": 0.47, "0 to 1.5 eV": 0.43}, "shares_at_the_fermi_level_percent": {"Ni 3d": 65, "P 3p": 23, "Ca 3d": 6, "the rest": 7}, "states_at_the_fermi_level_per_eV_per_atom_of_its_element": {"Ca 3d": 0.41, "Ni 3d": 0.79, "P 3p": 0.47}}, "structure": {"cell": {"a": 9.007, "c": 3.651}, "sites": [["Ca", "1a", 0, 0, 0], ["Ca", "1d", "1/3", "2/3", 0.5], ["Ni", "3j", 0.0989, 0.393, 0], ["Ni", "3j", 0.3929, 0.2118, 0], ["Ni", "3k", 0.0466, 0.7627, 0.5], ["Ni", "3k", 0.5472, 0.1201, 0.5], ["P", "1e", "2/3", "1/3", 0], ["P", "3j", 0.0744, 0.6294, 0], ["P", "3k", 0.2643, 0.038, 0.5]], "relaxed_in": "r²SCAN", "starting_structure": "a calculated one from the Materials Cloud three-dimensional crystals database, as copied in the data set Massive Atomic Diversity"}, "ground_state": {"method": "r²SCAN", "program": "our DFT code", "energy_above_hull_meV_per_atom": 17, "magnetic_order": "none"}, "notes_on_the_results": {"notes": ["Within 1.5 eV of the Fermi level the density of states, per eV and atom and averaged over about 0.1 eV, is highest (1.10) at −0.85 eV. Within 1.5 eV of the Fermi level it is lowest (0.36) at +0.70 eV."]}, "run_times": {"this_property": ["Our DFT code, r²SCAN single point with density of states, 2 runs (21 atoms, 250 k-points, 1,458-point k-mesh for the density of states): 86 to 90 s each on 16 vCPUs (AMD EPYC).", "Of these, the runs added for the analysis of the shells (methods run: r²SCAN) used 24 vCPU-minutes.", "Of these, the runs added for the analysis of the Fermi level (methods run: r²SCAN) used 23 vCPU-minutes.", "A calculation may also rest on runs that weren't added for it."]}}